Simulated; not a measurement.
{"formula": "SrPdF5", "space_group": "C2/c", "property": "magnetic ground state among collinear orders", "method": {"name": "r²SCAN", "program": "dft", "known_error": "On insulators without a U in our tests, it told rightly whether a magnet has a net moment or is an antiferromagnet in 124 of 135, missed measured ordered moments by 0.4 μB on average, and gave an order to 9 of 22 that really have none. Its competing phases and elements may have used one too. Put on one zero, their energies agreed within 0.13 meV per atom in nine of ten, but about one magnetic run in fifty ended in another state."}, "notes": ["The moments are spins alone, and a site's is that within a sphere whose radius is about 0.4 of its atom's shortest bond."], "caution": "Some of these results are doubtful; see the notes after them.", "structure": {"cell": {"a": 9.561, "b": 6.575, "c": 8.405, "beta": 116.18}, "sites": [["Sr", "4e", 0, 0.4534, 0.25], ["Pd", "4a", 0, 0, 0], ["F", "4e", 0, 0.0707, 0.25], ["F", "8f", 0.0079, 0.2987, 0.9771], ["F", "8f", 0.2248, 0.0136, 0.6141]], "relaxed_in": "r²SCAN", "starting_structure": "a calculated one from the Alexandria database"}, "values": {"magnetic_order": "antiferromagnetic", "kind_of_order_is_decided_in_this_method": true, "net_moment_μB_per_formula_unit": 0.0, "site_moments_μB": {"Pd": [0.49, -0.49]}, "list_of_orders": [{"order": "spins opposed in all of the Pd–Pd pairs at 4.21 Å, half at 5.79 Å and all at 6.53 Å", "energy_meV_per_magnetic_atom": -103}, {"order": "the ground state's order (spins opposed in all of the Pd–Pd pairs at 4.21 Å, half at 5.79 Å and none at 6.53 Å)", "energy_meV_per_magnetic_atom": -103}, {"order": "spins opposed in none of the Pd–Pd pairs at 4.21 Å, half at 5.79 Å and all at 6.53 Å (0.2 μB on Pd)", "energy_meV_per_magnetic_atom": -24}, {"order": "parallel spins (0.2 μB on Pd)", "energy_meV_per_magnetic_atom": -23}, {"order": "no moments", "energy_meV_per_magnetic_atom": 0}]}, "ground_state": {"method": "r²SCAN", "program": "dft", "energy_above_hull_meV_per_atom": 27}, "notes_on_the_results": {"notes": ["By their coarse meshes of k-points, the list's energies can be several meV off.", "Spins are opposed in all of the Pd–Pd pairs at 4.20 Å and in half at 5.80 Å. The spins form alternating (001) layers, 3.8 Å apart. The pairs that F bridges at over 140° are Pd–F–Pd at 4.20 Å (155°), all opposed.", "This is the lowest state found from ten collinear starts. The list's distances and energies, per Pd, are from rougher runs with fewer k-points, on the structure relaxed from parallel spins. With the full k-points, and relaxed only where that promised a gain, this state lies 86 meV per Pd below parallel spins. The order that is lowest in the list has no final run to set against this one, so the pattern of the opposed spins is in doubt. The list leaves out further states, from −23 up. In the list, the states at −23 and 0 are metals.", "Without a U, the gap in r²SCAN of a compound with moments on an open d shell can be several times too narrow."]}}